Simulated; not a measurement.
{"formula": "LaRh3P2", "space_group": "C2/m", "property": "Bader charges", "method": {"name": "r²SCAN, with Bader's analysis of the density", "program": "our DFT code", "known_error": "In our tests on over 100 crystals, our DFT code's and VASP's mean charges of an element differed by 0.01 e in the median, and by about 0.3 e at most, in perchlorates, where our DFT code's match a calculation with all the electrons."}, "notes": ["Sites are numbered by element in the order of the structure's list, and are given only where an element's atoms differ by 0.05 e or more.", "A Bader charge is not an oxidation state: in a salt it's usually smaller, and in an alloy it also counts how the atoms share the space.", "Our own script averages the atoms' charges, and gives any maximum of the density on a bond between two like atoms of a non-metal or metalloid to those atoms.", "Electrons between the atoms, as in an electride, count as an atom's unless the density has a maximum there."], "values": {"mean_charges_e": {"La": 1.6, "Rh": -0.25, "P": -0.42}, "charges_of_unlike_sites_e": {"Rh1": -0.22, "Rh2": -0.23, "Rh3": -0.22, "Rh4": -0.3, "Rh5": -0.29, "P1": -0.43, "P2": -0.24, "P3": -0.58}, "mean_basin_volumes_Å3": {"La": 19.0, "Rh": 16.1, "P": 15.0}}, "structure": {"cell": {"a": 16.008, "b": 3.929, "c": 9.744, "beta": 107.51}, "sites": [["La", "2a", 0, 0, 0], ["La", "4i", 0.1543, 0, 0.6961], ["Rh", "2d", 0, 0.5, 0.5], ["Rh", "4i", 0.0466, 0, 0.3311], ["Rh", "4i", 0.2236, 0, 0.3962], ["Rh", "4i", 0.3226, 0, 0.0448], ["Rh", "4i", 0.3682, 0, 0.7902], ["P", "4i", 0.1991, 0, 0.1308], ["P", "4i", 0.362, 0, 0.5522], ["P", "4i", 0.4654, 0, 0.2269]], "relaxed_in": "r²SCAN", "starting_structure": "a calculated one from the Alexandria database"}, "ground_state": {"method": "r²SCAN", "program": "our DFT code", "energy_above_hull_meV_per_atom": 27, "magnetic_order": "none"}, "run_times": {"this_property": ["Our DFT code, r²SCAN single point with Bader charges (18 atoms, 375 k-points): 39 s on 16 vCPUs (AMD EPYC)."]}}